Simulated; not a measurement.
{"formula": "SrCa3Sn12", "space_group": "P4/mmm", "property": "plasma frequency and Fermi velocity", "method": {"name": "r²SCAN", "program": "The DFT code and BoltzTraP2 26.3.1", "known_error": "In our tests on 28 metals, its plasma frequencies missed the measured ones by 13% in the median and were mostly too high, most of all in the magnets Fe and FeSn, at 1.7 and 2.6 times the measured."}, "notes": ["BoltzTraP2 interpolated the bands from 15600 irreducible k-points. The sums over the Fermi surface are at 300 K, without spin–orbit coupling. The plasma frequency is Drude's, unscreened. All electrons are taken to have one mean free path λ, which isn't calculated. Correlations that make electrons heavier are left out.", "The remaining notes are on the crystal's structure and ground state.", "r²SCAN puts grey tin, the reference for Sn, about 0.1 eV per atom too far below white tin, the metal (against the real difference in Mehl et al., arXiv:2010.07168). So a metal's formation energy can be about 0.1 eV too high for each Sn atom, as our fit to measured intermetallics also finds, with a wide scatter. That changes its energy above the hull only where elemental Sn is a competing phase."], "values": {"plasma_frequency_eV": 4.72, "rms_fermi_velocity_1e5_m_per_s": 9.32, "resistivity_times_mean_free_path_1e-16_ohm_m2": 22.3, "lowest_plasma_frequency_eV": 4.7, "highest_plasma_frequency_eV": 4.74, "resistivity_times_mean_free_path_along_best_axis_1e-16_ohm_m2": 22.3, "resistivity_times_mean_free_path_along_worst_axis_1e-16_ohm_m2": 22.4}, "structure": {"cell": {"a": 4.766, "c": 19.052}, "sites": [["Sr", "1a", 0, 0, 0], ["Ca", "1b", 0, 0, 0.5], ["Ca", "2g", 0, 0, 0.2525], ["Sn", "1c", 0.5, 0.5, 0], ["Sn", "1d", 0.5, 0.5, 0.5], ["Sn", "2h", 0.5, 0.5, 0.2526], ["Sn", "4i", 0, 0.5, 0.1294], ["Sn", "4i", 0, 0.5, 0.3763]], "relaxed_in": "r²SCAN", "starting_structure": "a calculated one from the Alexandria database"}, "ground_state": {"method": "r²SCAN", "program": "dft", "energy_above_hull_meV_per_atom": 61, "magnetic_order": "none"}, "notes_on_the_results": {"notes": ["The plasma frequency is 4.70 eV in the ab plane and 4.74 along c, with a root mean square of 4.72. On their own k-mesh, these sums have 0.27 states per eV and atom at the Fermi level.", "The resistivity times λ is 22.3 × 10⁻¹⁶ Ω m² in the ab plane and 22.4 along c, with a harmonic mean of 22.3."]}, "run_times": {"this_property": ["r²SCAN single point with band energies, 28 runs (16 atoms, 98 k-points): from 9 s (bands at 30 k-points) to 4.8 min (bands at 1,560 k-points) on 16 vCPUs, summing to 49 min.", "BoltzTraP2, band interpolation and Boltzmann transport, 6 runs (16 atoms, 9 bands): from 6 s (30 irreducible k-points) to 53 s (2,205 irreducible k-points) on 4 vCPUs (Intel Xeon), summing to 1.8 min.", "BoltzTraP2, band interpolation and Boltzmann transport, 2 runs (16 atoms, 9 bands): 2.7 min (5,887 irreducible k-points) and 21 min (15,600 irreducible k-points) on 32 vCPUs.", "Together these used 26 vCPU-hours."]}}